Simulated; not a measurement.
{"fragment": "N", "formula": "N", "face": "Mo₅Si₃(110)", "about": "Part of a network of reactions for the thermal atomic layer deposition of Mo5Si3 on itself. The slab was cut from the crystal at rev-vdW-DF2's lattice (a = 9.661, c = 4.905 Å), and is 6.8 Å thick, with its lowest 39% of atoms held and Si outermost. In rev-vdW-DF2 it had the lowest surface energy of 18 endings of 3 low-index faces that aren't polar, each in its smallest cell, at chemical potentials midway between those of the film's equilibria with its two neighbouring solids. In rev-vdW-DF2's tests of this slab with Cl, CO and an adatom, a finer k-mesh than the energies' moved an energy of adsorption by up to 0.01 eV (0.7%), a wider cell (where the site was the same) by 0.010 eV (0.5%), and more held layers by 0.11 eV (5.8%), where the percentages are of those energies' mean size.", "method": "Plane-wave PAW DFT. rev-vdW-DF2 made the structures and vibrations, from starts that learned potentials proposed, and r²SCAN+rVV10, optB88-vdW and RPBE are single points on those structures. optB88-vdW is close kin to rev-vdW-DF2, so their agreement shows little, and RPBE has no dispersion, so it binds large fragments too weakly. A star marks what is adsorbed. Each fragment is alone in its cell on a clean face, where a film that grows is crowded and rough. Energies are electronic, with no zero-point energy unless they say so. The slab is Mo30Si24, with its lowest 21 atoms held, in a cell of 1.01 nm² by 20 Å, with a dipole correction. Its k-mesh is 2×2 shifted for structures and 3×3 for energies, which are extrapolated from a Gaussian smearing of 0.2 eV. Each energy had a search for lower electronic states. rev-vdW-DF2's also tested for a magnet, and the other methods have spin only where it found one. Free molecules and solids were relaxed in rev-vdW-DF2 too, in cells and meshes of their own, and each method has one cutoff for them and the slab. Atoms count as bonded within 1.22 times the sum of their covalent radii plus 0.1 Å, and hollows of different stacking aren't told apart. Wavenumbers are with the slab held still, so by the reduced mass the stretch of a bond to one of its atoms is too low, by up to about half where that atom is much the lighter.", "search": "The learned potential PET-MAD relaxed 32 starts, which were made by docking it at random sites. Another learned potential relaxed 48 more starts. DFT relaxed 2 of the proposed structures.", "known_errors": ["Against 9 binding energies of H, O and small molecules on Ru, Rh and Ir, derived from measurements, the mean absolute error was 0.33 eV (29% of the mean size) in rev-vdW-DF2, 0.49 (43%) in r²SCAN+rVV10, 0.33 (29%) in optB88-vdW and 0.29 (25%) in RPBE. In rev-vdW-DF2, all of them were too strong. RPBE's error is mostly that of NH₃ and two alkanes, which it binds too weakly or not at all. In rev-vdW-DF2, 7 differences between them of over 0.2 eV (0.61 on average) were 25% off, and 100% had the right sign. So rev-vdW-DF2 missed our pass mark (0.2 eV and 25%, with differences under 50% off and 85% right in sign). Trends between faces are barely tested. No measured case had a halogen, a precursor or a large ligand, or was on Mo or a compound.", "A random 75 early fragments were searched again, about three times as hard and from another seed. In rev-vdW-DF2 that found a state over 0.1 eV lower (3% of a mean formation energy) in 6 of them, by at most 0.8 eV. The larger ones among them had had about 50 to 65 starts on PET-MAD, where later ones have 112."], "formation_energy_eV": {"reaction": "NH3(g) → N* + 1.5 H2(g)", "rev-vdW-DF2": -0.14, "r²SCAN+rVV10": -0.07, "optB88-vdW": -0.21, "RPBE": 0.26, "range": "0.47 eV, 276% of their mean size (0.14 eV without RPBE)", "signs": "differ, but only by RPBE's"}, "in_rev-vdW-DF2": {"bonded": "N to 2 Mo and 1 Si", "bonds_to_the_slab_Å": {"N1–Si(s)": [1.8], "N1–Mo(s)": [1.99, 1.99]}, "bader_charge_e": -1.52, "work_function_eV": {"clean": 4.92, "with_it": 4.98}, "d_band_centre_of_the_bonded_atoms_when_clean_eV": -0.32, "largest_move_of_a_slab_atom_Å": 0.14, "wavenumbers_cm-1": "465 506 540", "poses_and_their_eV_above_it_on_the_structures_mesh": [["N to 2 Mo and 1 Si", 0.0], ["N to 1 Mo and 2 Si", 0.49]], "structure_Å": "N1 0.00 0.00 0.12; Si(s) -1.13 1.05 -0.81; Mo(s) 1.67 0.37 -0.90; Mo(s) -0.24 -1.70 -0.90"}, "run_times": ["a search for a fragment's poses with the learned potential PET-MAD (55 atoms): 75 s on 16 vCPUs (Intel Xeon).", "relaxations with a learned potential, and not DFT (55 atoms): 5 s on one shared H100.", "rev-vdW-DF2 relaxation of a slab, 3 runs (54 to 55 atoms): 20 to 138 s each on 16 vCPUs (AMD EPYC, Intel Xeon).", "rev-vdW-DF2 single point on a slab, with a search for lower electronic states, 3 runs (54 to 55 atoms): 11 to 187 s each on 16 vCPUs (AMD EPYC).", "r²SCAN+rVV10 single point on a slab, with a search for lower electronic states, 2 runs (54 to 55 atoms): 129 to 190 s each on 16 vCPUs (Intel Xeon).", "optB88-vdW single point on a slab, with a search for lower electronic states, 2 runs (54 to 55 atoms): 24 to 29 s each on 16 vCPUs (AMD EPYC).", "RPBE single point on a slab, with a search for lower electronic states, 2 runs (54 to 55 atoms): 24 to 32 s each on 16 vCPUs (AMD EPYC, Intel Xeon).", "rev-vdW-DF2 force constants of an adsorbate by finite differences in the DFT code (55 atoms): 135 s on 16 vCPUs (Intel Xeon)."]}